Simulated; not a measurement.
{"formula": "TlMn2SnO6", "space_group": "P1", "property": "refractive index and optical absorption", "method": {"name": "r²SCAN+U by independent particles, moved to HSE06's gap, without excitons, local fields, phonons or spin–orbit coupling", "program": "dft", "known_error": "We have no test on magnets, and in our tests on 54 other crystals with direct gaps over 1.2 eV, it missed the refractive index measured below the gap by 3% on average."}, "notes": ["HSE06 can hold up moments and open a false gap in a compound that is really a metal, as many with one d electron or a mixed valence are.", "The onsets share the error of HSE06's gap. In our tests on 44 magnetic insulators of 3d metals, HSE06 missed the measured gap, mostly an edge of absorption, by 0.7 eV on average, and was usually too wide.", "The remaining notes are on the crystal's structure and ground state.", "In our tests on oxides, the gap in r²SCAN with a U missed measured ones by 0.5 eV on average, and was about as often too wide as too narrow.", "r²SCAN+U can choose the wrong magnetic order, or give one to a crystal that really has none."], "caution": "Some of these results are doubtful; see the notes after them.", "values": {"refractive_index_at_long_wavelengths": 2.39, "electronic_permittivity": 5.69, "refractive_index_at_589_nm": 3.13, "refractive_index_at_589_nm_by_polarisation": {"nearly perpendicular to the ac plane": 2.49, "at 26° from c": 3.3, "at 25° from a": 3.51}, "birefringence_at_long_wavelengths": 0.25, "birefringence_at_589_nm": 1.024, "abbe_number": null, "onset_of_direct_absorption_at_1_per_μm_eV": 1.78, "onset_above_band_gap_eV": 0.69, "onset_of_direct_absorption_at_10_per_μm_eV": 2.11, "direct_absorption_at_589_nm_per_μm": 9.9, "efficiency_of_an_ideal_solar_cell_0.5_μm_thick_by_direct_absorption_percent": 17.4}, "structure": {"cell": {"a": 5.303, "b": 5.369, "c": 5.68, "alpha": 62.28, "beta": 89.56, "gamma": 61.58}, "sites": [["Tl", "1a", 0, 0, 0], ["Mn", "1a", 0.2147, 0.5669, 0.6394], ["Mn", "1a", 0.7309, 0.5382, 0.1887], ["Sn", "1a", 0.5181, 0.9628, 0.5539], ["O", "1a", 0.1356, 0.4289, 0.3923], ["O", "1a", 0.3303, 0.7243, 0.8408], ["O", "1a", 0.4187, 0.7498, 0.3776], ["O", "1a", 0.589, 0.0541, 0.8575], ["O", "1a", 0.7998, 0.0696, 0.3515], ["O", "1a", 0.9294, 0.4956, 0.8383]], "relaxed_in": "r²SCAN+U (U = 1.7 eV on Mn)", "starting_structure": "a calculated one from the Alexandria database"}, "ground_state": {"method": "r²SCAN+U", "program": "dft", "energy_above_hull_meV_per_atom": 95, "magnetic_order": "antiferromagnetic"}, "notes_on_the_results": {"notes": ["Every transition is moved up by 0.84 eV, which makes the least direct gap 1.19 eV, as in HSE06. The band gap in HSE06 is 1.09 eV, and without phonons nothing is absorbed between the two.", "The transition across r²SCAN+U's least direct gap is forbidden or nearly so: its Kane energy 2|p|²/m is under 0.01 eV. The first transition at that point whose mean Kane energy is 1 eV or more lies 1.60 eV higher.", "Direct absorption that is under 1 per μm, but can still matter in a thick piece, begins at the least direct gap of 1.19 eV.", "Some polarisation reaches 1 per μm at 1.66 eV, and at 1.97 eV all of them do, a spread of 0.31 eV. The first polarisation lies at 28° from b and the last at 14° from c, 87° apart.", "Up to 8 eV, the mean ε₂, smoothed by 0.1 eV, has peaks of 4.7 at 2.3 eV and 4.2 at 4.9 eV.", "Light of 589 nm lies above the direct gap, so the index there is the real part of a complex one, which we haven't tested and which can change fast with the wavelength. The mean index doesn't rise from 656 nm to 486, where it is 2.79 and 2.04, so it has no Abbe number.", "Sunlight (AM1.5G) offers 44.4 mA/cm² above the band gap of 1.09 eV, of which a film 500 nm thick on a mirror, with no reflection at its front, absorbs 24.2 by direct transitions. With only the radiative loss of a perfect absorber with that gap, a film's efficiency would be 17.4%. That is as uncertain as the absorption near the edge.", "The shift exceeds the gap that it corrects, so the strength of the absorption near the edge is uncertain. Where that absorption is strong, the index is uncertain too, even at long wavelengths. In a magnet one shift for all transitions is crude, and those within an ion's own shell, which colour many such crystals, are missing. If p, d or f levels of Tl form a band edge, spin–orbit coupling mixes them, which can brighten a weak or forbidden transition, though not one that parity forbids, and can shrink the spread between polarisations."]}, "run_times": {"this_property": ["HSE06 single point with band energies (20 atoms, 36 k-points, bands at 7 k-points, spin-polarised): 71 s on 16 vCPUs (AMD EPYC).", "r²SCAN+U single point with independent-particle optics (20 atoms, 450 k-points, 168 bands, k·p interpolation between the k-points, spin-polarised): 5.5 min on 16 vCPUs (AMD EPYC).", "r²SCAN+U single point with independent-particle optics (20 atoms, 450 k-points, 1 k-point for the optics, 44 empty bands, spin-polarised): 4.9 min on 16 vCPUs (AMD EPYC).", "Together these used 3.1 vCPU-hours."]}}